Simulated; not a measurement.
{"formula": "RaSi6ON8", "space_group": "Imm2", "property": "refractive index and optical absorption", "method": {"name": "r²SCAN by independent particles, moved to HSE06's gap, without excitons, local fields, phonons or spin–orbit coupling", "program": "dft", "known_error": "In our tests on 54 crystals with direct gaps over 1.2 eV, it missed the refractive index measured below the gap by 3% on average, while Abbe numbers were about a quarter too high, and absorption near the edge was often only half the measured."}, "notes": ["Coordinates of k are in the reciprocal axes of the conventional cell.", "The remaining notes are on the crystal's structure and ground state.", "Nearly all the compounds of Ra from which the hull is built are copies of like elements' compounds, so a missing competing phase is likelier than usual.", "The gap in r²SCAN is typically 20 to 30% too narrow, by our tests."], "structure": {"cell": {"a": 8.13, "b": 9.745, "c": 4.854}, "sites": [["Ra", "2a", 0, 0, 0], ["Si", "4d", 0, 0.3391, 0.4752], ["Si", "8e", 0.1955, 0.3406, 0.9791], ["O", "2b", 0, 0.5, 0.3944], ["N", "4c", 0.2305, 0, 0.4522], ["N", "4d", 0, 0.3122, 0.8241], ["N", "8e", 0.1747, 0.2774, 0.3175]], "relaxed_in": "r²SCAN", "starting_structure": "a guess, made by putting other elements into another crystal's structure, with its cell estimated from like compounds, by learned potentials and a fit to DFT's volumes"}, "values": {"refractive_index_at_long_wavelengths": 1.96, "electronic_permittivity": 3.83, "refractive_index_at_589_nm": 1.99, "refractive_index_at_589_nm_by_polarisation": {"along a": 1.98, "along b": 1.99, "along c": 1.99}, "birefringence_at_long_wavelengths": 0.014, "birefringence_at_589_nm": 0.014, "abbe_number": 48, "onset_of_direct_absorption_at_1_per_μm_eV": 5.97, "onset_above_band_gap_eV": 0.29, "onset_of_direct_absorption_at_10_per_μm_eV": 6.24, "direct_absorption_at_589_nm_per_μm": 0, "efficiency_of_an_ideal_solar_cell_0.5_μm_thick_by_direct_absorption_percent": 0.0}, "ground_state": {"method": "r²SCAN", "program": "dft", "energy_above_hull_meV_per_atom": 0, "magnetic_order": "none"}, "notes_on_the_results": {"notes": ["Every transition is moved up by 0.79 eV, which makes the least direct gap 5.91 eV, as in HSE06. The band gap in HSE06 is 5.69 eV, and without phonons nothing is absorbed between the two.", "The transition across r²SCAN's least direct gap, at the zone-boundary point k = (0.5, 0, 0.5), is weak: its Kane energy 2|p|²/m is 0.30 eV, as a mean over polarisations (0.00 along a, 0.90 along b and 0.00 along c). The first transition at that point whose mean Kane energy is 1 eV or more lies 1.06 eV higher.", "Some polarisation reaches 1 per μm at 5.92 eV, and at 6.16 eV all of them do, a spread of 0.23 eV. By axis, it is first reached at 6.06 eV along a, 5.92 eV along b and 6.16 eV along c.", "Up to 13 eV, the mean ε₂, smoothed by 0.1 eV, has a peak of 5.5 at 12.2 eV.", "The onsets share the error of HSE06's gap. In our tests on crystals other than halides to which it gave 4 to 6 eV, HSE06 missed 14 measured band gaps by 0.4 eV on average, nearly always too narrow, and 28 edges of absorption by as much, either way."]}, "run_times": {"this_property": ["HSE06 single point with band energies (16 atoms, 32 k-points, bands at 3 k-points): 29 s on 16 vCPUs (Intel Xeon).", "r²SCAN single point with independent-particle optics, 2 runs (16 atoms, 96 k-points): 37 s (1 k-point for the optics, 34 empty bands) and 10 min (49 empty bands, k·p interpolation between the k-points) on 4 vCPUs (Intel Xeon).", "Together these used 51 vCPU-minutes."]}}